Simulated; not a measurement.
{"formula": "TbCoSi2", "space_group": "Cmcm", "property": "orbital make-up of the electronic states", "method": {"name": "r²SCAN, with Löwdin's projections of the states", "program": "our DFT code", "known_error": "In our tests on 61 crystals, our DFT code and VASP agreed within 0.05 eV on a centre and 1 point on a share nine times in ten, but another choice of orbitals often changes a share by 10 to 60% of itself, and typically moves a centre by 0.1 eV, or by 0.3 for an early metal's d and 0.7 for a metal's p."}, "notes": ["Our DFT code projects the states on free atoms' orbitals, made orthogonal by Löwdin's method, and our own script averages over energy, so counts and shares are approximate.", "A shell's centre is the mean energy of the middle 80% of its filled states, over all its element's atoms, and its marks are the means around their 10% and 90% points. Its count includes its share of the bonds, so a formally empty shell has one too.", "Energies are from the Fermi level, and states are counted down to −12 eV, or −17 for Tb 5d and Si 3p. A shell may have gaps between its marks, so its centre is a mean and needn't be a level. Weight in a distant band can pull a mark far out, and the centre too.", "Densities of states are of both spins, and are converged to about 5%, except beside narrow peaks and in dips. Those at the Fermi level are averaged over about 0.1 eV, so beside a steep edge they take in its tail.", "The rest of the states lies in shells that aren't named, such as most elements' outer s, or in no orbital, as between the atoms. Most metals' empty p shells aren't projected on, so their neighbours' counts and shares take in part of that weight.", "The d shell of Tb is wide enough to take in part of the neighbours' states, so its weight in the filled states and at the Fermi level can be too high.", "The remaining notes are on the crystal's structure and ground state.", "Tb is calculated as trivalent, with its 4f electrons held in the core, so their moment and levels are left out. Its PAW file is pslibrary's, regenerated with an added f projector that was set by agreement with VASP."], "structure": {"cell": {"a": 4.027, "b": 16.182, "c": 3.963}, "sites": [["Tb", "4c", 0, 0.1086, 0.25], ["Co", "4c", 0, 0.3204, 0.25], ["Si", "4c", 0, 0.4568, 0.25], ["Si", "4c", 0, 0.7501, 0.25]], "relaxed_in": "r²SCAN", "starting_structure": "a measured one from the Crystallography Open Database"}, "values": {"filled_shells": {"Tb 5d": {"electrons_per_atom": 2.3, "centre_eV": -2.89, "lower_mark_eV": -8.2, "upper_mark_eV": -0.4}, "Co 3d": {"electrons_per_atom": 8.1, "centre_eV": -1.73, "lower_mark_eV": -3.7, "upper_mark_eV": -0.6}, "Si 3p": {"electrons_per_atom": 2.9, "centre_eV": -3.56, "lower_mark_eV": -7.4, "upper_mark_eV": -1.0}}, "states_at_the_fermi_level_per_eV_per_atom": 0.44, "mean_states_per_eV_per_atom_in_ranges_from_the_fermi_level": {"−1.5 to 0 eV": 1.0, "−0.3 to 0 eV": 0.54, "0 to 0.3 eV": 0.41, "0 to 1.5 eV": 0.32}, "shares_at_the_fermi_level_percent": {"Co 3d": 39, "Tb 5d": 27, "Si 3p": 23, "the rest": 10}, "states_at_the_fermi_level_per_eV_per_atom_of_its_element": {"Tb 5d": 0.48, "Co 3d": 0.69, "Si 3p": 0.2}}, "ground_state": {"method": "r²SCAN", "program": "our DFT code", "energy_above_hull_meV_per_atom": 0, "magnetic_order_without_4f_moments": "none"}, "notes_on_the_results": {"notes": ["Within 1.5 eV of the Fermi level the density of states, per eV and atom and averaged over about 0.1 eV, is highest (1.77) at −1.30 eV. It stays above half of that from −1.78 to −0.98 eV, which reaches beyond those 1.5 eV. Within 1.5 eV of the Fermi level it is lowest (0.20) at +1.45 eV."]}, "run_times": {"this_property": ["Our DFT code, r²SCAN single point with density of states (8 atoms, 9×9×9 k-mesh, 17×17×17 k-mesh for the density of states): 30 s on 16 vCPUs (AMD EPYC)."]}}